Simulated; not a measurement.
{"formula": "CoTiO3", "space_group": "R-3", "property": "a magnetic insulator's quasiparticle gap, and each spin's band edges", "method": {"name": "spin-polarised G₀W₀, starting from the crystal as relaxed in r²SCAN+U (U = 2.3 eV on Co and 1.4 eV on Ti)", "program": "VASP 6.6.1", "settings": {"start": "r²SCAN"}, "as_run": ["G₀W₀ from r²SCAN, by VASP, on its structure and magnetic order from r²SCAN+U, with the screening's full dependence on frequency and without spin–orbit coupling or phonons. The d orbitals of Co are filled as in the ground state, but neither r²SCAN nor G₀W₀ has a U.", "The shifts are those of like states in self-consistent r²SCAN+U, at the edges' k-points and others near them in energy. That run has a U of 4 eV, starts from the collinear filling of the d orbitals, and tries no other."], "by_quantity": ["band gap, least direct gap: G₀W₀ from r²SCAN", "band gap: G₀W₀ from r²SCAN with spin–orbit coupling"], "spin_orbit_shift_from": {"band gap": "r²SCAN+U"}, "in_general": "One step of many-body perturbation theory corrects each spin's band edges, in the ground state's magnetic order. Multiplets and phonons are left out, as is spin–orbit coupling unless named. Against 15 magnets' measured, mostly optical gaps, G₀W₀ from r²SCAN missed by 0.35 eV on average. From HSE06 it was near for Mn²⁺, and otherwise 0.8–1.8 eV too wide. In one more, nearly gapless in r²SCAN, both were far too narrow. VASP calculates every self-energy. Our own scripts extrapolate its results in mesh and basis, carry the basis's effect from state to state by a fit, interpolate between k-points, and add spin–orbit shifts from r²SCAN+U, or else PBEsol+U.", "caveats": ["In tests on several magnets, a second GW code with other pseudopotentials gave gaps up to 0.6 eV wider or narrower, which the stated numerical error doesn't cover."]}, "notes": ["G₀W₀ from r²SCAN, by VASP, on its structure and magnetic order from r²SCAN+U, with the screening's full dependence on frequency and without spin–orbit coupling or phonons. The d orbitals of Co are filled as in the ground state, but neither r²SCAN nor G₀W₀ has a U."], "caution": "Some of these results are doubtful; see the notes after them.", "structure": {"cell": {"a": 5.08, "c": 13.897}, "sites": [["Co", "6c", 0, 0, 0.1432], ["Ti", "6c", 0, 0, 0.3546], ["O", "18f", 0.0183, 0.3719, 0.9208]], "relaxed_in": "r²SCAN+U (U = 2.3 eV on Co and 1.4 eV on Ti)", "starting_structure": "a measured one from the Crystallography Open Database"}, "values": {"band_gap_by_G₀W₀_from_r²SCAN_in_eV": 2.48, "least_direct_gap_within_one_spin_by_G₀W₀_from_r²SCAN_in_eV": 2.52, "splitting_of_the_conduction_edge_between_the_spins_by_G₀W₀_from_r²SCAN_in_eV": 0, "splitting_of_the_valence_edge_between_the_spins_by_G₀W₀_from_r²SCAN_in_eV": 0, "edges_in_opposite_spins_by_G₀W₀_from_r²SCAN": false, "band_gap_of_the_r²SCAN_run_from_which_G₀W₀_starts_in_eV": 1.4, "margin_from_the_conduction_edge_up_to_the_lowest_empty_d_level_by_G₀W₀_from_r²SCAN_in_eV": 0, "band_gap_by_G₀W₀_from_r²SCAN_with_spin–orbit_coupling_in_eV": 2.48, "splitting_of_the_conduction_edge_between_the_spins_by_G₀W₀_from_r²SCAN_with_spin–orbit_coupling_in_eV": 0, "margin_from_the_conduction_edge_up_to_the_lowest_empty_d_level_by_G₀W₀_from_r²SCAN_with_spin–orbit_coupling_in_eV": 0}, "notes_on_the_results": {"notes": ["Band gap by G₀W₀: 2.48 eV, indirect. The least direct gap is 2.52 eV. That is in the zone of the magnetic cell, which is twice as large as the crystal's primitive cell and folds its bands. Other k-points, in another valley or along a flat band, lie so near an edge in energy that whether the gap is direct is too close to tell.", "By their charge within the atoms' spheres, at the nearest k-points that were calculated, the states at the top are 81% Co d, and those at the bottom 69% Co d and 13% Ti d. In these runs r²SCAN's own gap is 1.40 eV. The electrons' permittivity ε∞, in the RPA on r²SCAN's orbitals, is 6.3 on the finest mesh. The quasiparticles' weights Z are 0.63 at the top and 0.64 at the bottom.", "Convergence: meshes of 8 and 16 k-points, with the screening and the empty bands cut off at 100 eV, put the two edge states 2.75 eV apart. Extrapolating the mesh changes that by +0.01 eV, and extrapolating the basis by −0.28 eV. These steps are numerical, and only their sum is G₀W₀'s gap. The basis's effect was found on a coarse mesh, in the chemical cell with parallel spins, with cutoffs of up to 400 eV, and carried to these states by a fit on their orbitals. The gap's numerical error is about ±0.20 eV, mostly from the basis.", "With spin–orbit coupling and the spins along c, the gap is 2.48 eV. The shifts are those of like states in self-consistent r²SCAN+U, at the edges' k-points and others near them in energy. That run has a U of 4 eV, starts from the collinear filling of the d orbitals, and tries no other."], "on_the_method": {"caveats": ["Its least direct gap is in the zone of its magnetic cell, which is larger than the crystal's primitive cell and folds its bands, so an indirect gap can appear direct.", "The gap's numerical error is about ±0.20 eV, mostly from the basis."], "uncertainty_of_the_calculation": {"band gap": "0.2 eV"}}}, "run_times": {"this_calculation": ["VASP, G₀W₀@r²SCAN quasiparticle energies with ground states in r²SCAN+U and r²SCAN, 4 runs (spin-polarised): from 2.3 min (10 atoms, 4 k-points, 288 bands, 100 eV screening cutoff) to 24 min (20 atoms, 16 k-points, 560 bands, 100 eV screening cutoff) on 16 vCPUs, summing to 46 min.", "VASP, G₀W₀@r²SCAN quasiparticle energies with ground states in r²SCAN+U and r²SCAN (10 atoms, 4 k-points, 1,920 bands, 400 eV screening cutoff, spin-polarised): 22 min on 32 vCPUs (AMD EPYC).", "VASP, r²SCAN+U band energies with and without spin–orbit coupling, including ground states in r²SCAN+U and r²SCAN (20 atoms, 4 k-points, spin-polarised): 21 min on 16 vCPUs (AMD EPYC).", "Together these used 30 vCPU-hours."]}}